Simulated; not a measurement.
{"formula": "TaNbMn2", "space_group": "P4/mmm", "property": "orbital make-up of the electronic states", "method": {"name": "r²SCAN, with Löwdin's projections of the states", "program": "our DFT code", "known_error": "In our tests on 61 crystals, our DFT code and VASP agreed within 0.05 eV on a centre and 1 point on a share nine times in ten, but another choice of orbitals often changes a share by 10 to 60% of itself, and typically moves a centre by 0.1 eV, or by 0.3 for an early metal's d and 0.7 for a metal's p."}, "notes": ["Our DFT code projects the states on free atoms' orbitals, made orthogonal by Löwdin's method, and our own script averages over energy, so counts and shares are approximate.", "A shell's centre is the mean energy of the middle 80% of its filled states, over all its element's atoms, and its marks are the means around their 10% and 90% points. Its count includes its share of the bonds, so a formally empty shell has one too.", "Energies are from the Fermi level, and states are counted down to −12 eV, or −17 for Ta 5d and Nb 4d. A shell may have gaps between its marks, so its centre is a mean and needn't be a level. Weight in a distant band can pull a mark far out, and the centre too.", "Densities of states are of both spins, and are converged to about 5%, except beside narrow peaks and in dips. Those at the Fermi level are averaged over about 0.1 eV, so beside a steep edge they take in its tail.", "The rest of the states lies in shells that aren't named, such as most elements' outer s, or in no orbital, as between the atoms. Most metals' empty p shells aren't projected on, so their neighbours' counts and shares take in part of that weight.", "These states are calculated without spin–orbit coupling, which would split Ta 5d."], "structure": {"cell": {"a": 4.311, "c": 3.047}, "sites": [["Ta", "1a", 0, 0, 0], ["Nb", "1c", 0.5, 0.5, 0], ["Mn", "2e", 0, 0.5, 0.5]], "relaxed_in": "r²SCAN", "starting_structure": "a calculated one from the Alexandria database"}, "values": {"filled_shells": {"Ta 5d": {"electrons_per_atom": 4.0, "centre_eV": -2.79, "lower_mark_eV": -4.4, "upper_mark_eV": -1.2}, "Nb 4d": {"electrons_per_atom": 4.3, "centre_eV": -2.83, "lower_mark_eV": -4.5, "upper_mark_eV": -1.3}, "Mn 3d": {"electrons_per_atom": 5.9, "centre_eV": -1.91, "lower_mark_eV": -3.6, "upper_mark_eV": -0.8}}, "states_at_the_fermi_level_per_eV_per_atom": 0.25, "mean_states_per_eV_per_atom_in_ranges_from_the_fermi_level": {"−1.5 to 0 eV": 1.14, "−0.3 to 0 eV": 0.26, "0 to 0.3 eV": 0.26, "0 to 1.5 eV": 1.15}, "shares_at_the_fermi_level_percent": {"Mn 3d": 48, "Nb 4d": 16, "Ta 5d": 13, "the rest": 23}, "states_at_the_fermi_level_per_eV_per_atom_of_its_element": {"Ta 5d": 0.14, "Nb 4d": 0.16, "Mn 3d": 0.24}}, "ground_state": {"method": "r²SCAN", "program": "our DFT code", "energy_above_hull_meV_per_atom": 33, "magnetic_order": "none"}, "notes_on_the_results": {"notes": ["Within 1.5 eV of the Fermi level the density of states, per eV and atom and averaged over about 0.1 eV, is highest (2.97) at +1.15 eV. Within 1.5 eV of the Fermi level it is lowest (0.25) at +0.05 eV."]}, "run_times": {"this_property": ["Our DFT code, r²SCAN single point with density of states (4 atoms, 768 k-points, 4,950-point k-mesh for the density of states): 46 s on 4 vCPUs (Intel Xeon)."]}}